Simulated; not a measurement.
{"formula": "Y3Mg3CuZn2", "space_group": "P-62m", "property": "optical response and colour of a metal", "method": {"name": "r²SCAN", "program": "dft", "known_error": "In our tests on 21 metals, its reflectance near 633 nm missed the measured one by 4 percentage points in the median, but by 19 to 28 in copper, TiN and AuAl₂, and in an earlier test by 38 in VN."}, "notes": ["The spectrum is that of independent particles, without local fields or spin–orbit coupling. The free electrons' damping isn't calculated, but taken as 0.1 eV. The transitions between bands are smeared by 0.1 eV, and their lifetimes, which would smooth peaks and dips, are left out.", "A reflectance is a flat surface's at normal incidence, and the colour is that of its mirror reflection in daylight. They and ε are means over polarisations. The film is free-standing and has that mean ε, and the sunlight is AM1.5G. The sphere is far smaller than the wavelength, and a value for a range is a mean over photon energy.", "The lowest plasmon is taken as the first energy at which ε₁ rises through zero with an ε₂ under 2, or under 5 if that zero is sharp. The strongest peak of energy loss can lie far higher."], "structure": {"cell": {"a": 7.48, "c": 4.128}, "sites": [["Y", "3f", 0.4089, 0, 0], ["Mg", "3g", 0.7599, 0, 0.5], ["Cu", "1a", 0, 0, 0], ["Zn", "2d", "1/3", "2/3", 0.5]], "relaxed_in": "r²SCAN", "starting_structure": "a calculated one from the Open Quantum Materials Database"}, "values": {"unscreened_plasma_energy_of_free_electrons_eV": 3.65, "least_unscreened_plasma_energy_over_polarisations_eV": 2.89, "polarisation_of_plasmon_and_onset": "along c", "lowest_plasmon_eV": 3.8, "interband_onset_eV": null, "width_of_clear_window_above_plasmon_eV": 0.0, "reflectance_percent": {"450 nm": 55, "550 nm": 66, "633 nm": 71, "650 nm": 70}, "permittivity_at_633_nm": {"ε1": -15, "ε2": 18}, "interband_ε2": {"0.5 eV": 70, "0.75 eV": 38, "1 eV": 28, "1.25 eV": 26, "1.5 eV": 25, "2 eV": 16, "3 eV": 7.3, "5 eV": 6.7}, "plasmonic_quality_−ε1/ε2_at_633_nm": 0.83, "colour_CIELAB": {"L*": 85, "a*": 1, "b*": 9, "C*": 9}, "sunlight_absorbed_by_an_opaque_piece_percent": 35, "daylight_through_a_10_nm_film_percent": 32, "width_of_hyperbolic_range_eV": 0.0, "absorption_of_a_small_sphere_in_water_um2_per_um3": {"400 to 700 nm": 24, "700 to 1350 nm": 5.4}, "mean_interband_ε2_from_800_to_2500_nm": 34}, "ground_state": {"method": "r²SCAN", "program": "dft", "energy_above_hull_meV_per_atom": 0, "magnetic_order": "none"}, "notes_on_the_results": {"notes": ["The free electrons' plasma energy is 3.65 eV (2.9 across c and 4.8 along c). The plasmon is given for light polarised along c, where the crystal conducts best. With the transitions between bands, the lowest plasmon lies at 3.80 eV, where that polarisation's ε₁ rises through zero and ε₂, with the free electrons' part, is 3.6. With such a loss a zero counts only if its width is under a fifth of its energy, and this one's width is 0.50 eV. By axis, the lowest plasmons are: 3.92 eV across c and 3.80 eV along c.", "Up to 8 eV, the mean ε₂ of the transitions between bands has a local peak of 7.4 at 4.8 eV. For light polarised along c, the ε₂ of the transitions between bands is already over 1 at 0.3 eV, the lowest energy that is looked at, so no onset is given. It is over 1 at the plasmon, so no clear window, in which it would stay under 1, opens there.", "At 633 nm, depending on the polarisation, it reflects 72% across c and 68% along c, a contrast of 4 points.", "Between 0.5 and 5 eV, a small sphere of it in water absorbs with its most prominent peak at 3.60 eV, where its cross-section for each volume is 91 μm² per μm³ and ε is −2.7 + 3.7i for the polarisation that absorbs most. The sphere's plasmon needs ε₁ near −3.5 and a small ε₂.", "From 3.81 eV to 3.92 eV, ε₁ is negative for one polarisation and positive for another. But to count as hyperbolic it has to be larger in size than ε₂ in both, and no such range is 0.05 eV wide. Within that stretch it comes nearest at 3.86 eV, where ε is −0.76 + 3.2i across c and 0.86 + 3.7i along c."]}, "run_times": {"this_property": ["r²SCAN single point with independent-particle optics (9 atoms, 396 k-points, 72 empty bands): 11 min on 4 vCPUs (AMD EPYC)."]}}